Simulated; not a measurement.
{"formula": "SrCa3Cu2", "space_group": "C2/m", "property": "Bader charges", "method": {"name": "r²SCAN, with Bader's analysis of an all-electron density by linearised augmented plane waves (LAPW), on the structure that was relaxed by PAW", "program": "The DFT code, after a first analysis in the DFT code", "known_error": "LAPW is used since a first analysis by PAW showed a very flat density between the atoms. There a small change of the density can create, remove or multiply the electrons outside the atoms, and the DFT code warns that even a small error or strain can change an atom's charge by over 1 e. We give no figure for LAPW's own error, and these values are for one functional, one volume and one k-mesh, and for its default basis. A larger basis can still change or remove a faint maximum."}, "notes": ["Sites are numbered by element in the order of the structure's list, and are given only where an element's atoms differ by 0.05 e or more.", "A Bader charge is not an oxidation state: in a salt it's usually smaller, and in an alloy it also counts how the atoms share the space.", "Our own script averages the atoms' charges, and gives any maximum of the density on a bond between two like atoms of a non-metal or metalloid to those atoms.", "Electrons between the atoms, as in an electride, count as an atom's unless the density has a maximum there."], "structure": {"cell": {"a": 17.603, "b": 4.211, "c": 12.569, "beta": 123.58}, "sites": [["Sr", "4i", 0.154, 0, 0.2421], ["Ca", "4i", 0.156, 0, 0.7517], ["Ca", "4i", 0.4117, 0, 0.0633], ["Ca", "4i", 0.4128, 0, 0.5527], ["Cu", "4i", 0.2348, 0, 0.5362], ["Cu", "4i", 0.2355, 0, 0.0378]], "relaxed_in": "r²SCAN", "starting_structure": "a calculated one from the Alexandria database"}, "values": {"mean_charges_e": {"Sr": 1.07, "Ca": 0.79, "Cu": -1.72}, "charges_of_unlike_sites_e": {"Ca1": 1.09, "Ca2": 0.43, "Ca3": 0.84, "Cu1": -1.51, "Cu2": -1.92}, "mean_basin_volumes_Å3": {"Sr": 27.2, "Ca": 29.2, "Cu": 39.6}}, "ground_state": {"method": "r²SCAN", "program": "dft", "energy_above_hull_meV_per_atom": null, "magnetic_order": "none", "kind_of_order_is_decided_in_this_method": false}, "notes_on_the_results": {"notes": ["LAPW finds no maxima of the density that belong to no atom, but a small change of the density could create some.", "A run by PAW on the same build, with a cutoff of 700 eV, has no electrons outside the atoms, and the same charges within 0.01 e."]}, "run_times": {"this_property": ["r²SCAN single point with Bader charges (12 atoms, 240 k-points): 27 s on 16 vCPUs (Intel Xeon).", "r²SCAN all-electron LAPW single point with Bader charges (12 atoms, 240 k-points): 14 min on 4 vCPUs (Intel Xeon).", "r²SCAN single point with Bader charges (12 atoms, 240 k-points, 700 eV cutoff): 51 s on 4 vCPUs (Intel Xeon).", "Together these used 67 vCPU-minutes."]}}